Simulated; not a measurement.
{"formula": "Hg3Sb2Br2", "space_group": "P-1", "property": "electric field gradients and quadrupole couplings", "method": {"name": "r²SCAN+rVV10", "program": "dft", "known_error": "These runs use's own PAW data, which differ from the ground state's."}, "notes": ["The gradients are for atoms at rest. Vzz is the tensor's principal value of largest size. A coupling is the size of eQVzz/h, for the isotope's tabulated quadrupole moment Q (Stone, IAEA, INDC(NDS)-0833, 2021). A site's number counts its element's sites in the structure's order.", "Spin–orbit coupling is left out, which can move the gradients at and beside Hg and Sb. In our tests it moved some heavy elements' by next to nothing, and Bi's in Bi₂Se₃ by over half."], "caution": "The crystal's structure or ground state is in some doubt; see the notes after the results.", "values": {"sites": {"Hg1": {"Vzz_1e21_V_per_m2": -62.2, "asymmetry": 0.26, "Vzz_axis": "towards a neighbouring Sb", "isotope": "201Hg", "quadrupole_coupling_size_MHz": 582, "highest_NQR_line_MHz": 294}, "Hg2": {"Vzz_1e21_V_per_m2": -52.9, "asymmetry": 0.09, "Vzz_axis": "along its bonds to Br and Sb", "isotope": "201Hg", "quadrupole_coupling_size_MHz": 495, "highest_NQR_line_MHz": 248}, "Sb": {"Vzz_1e21_V_per_m2": -18.9, "asymmetry": 0.64, "isotope": "121Sb", "quadrupole_coupling_size_MHz": 248, "highest_NQR_line_MHz": 69.6}, "Br": {"Vzz_1e21_V_per_m2": 32.7, "asymmetry": 0.08, "isotope": "79Br", "quadrupole_coupling_size_MHz": 244, "highest_NQR_line_MHz": 122}}}, "structure": {"cell": {"a": 4.636, "b": 6.424, "c": 8.7, "alpha": 77.93, "beta": 76.8, "gamma": 70.24}, "sites": [["Hg", "1a", 0, 0, 0], ["Hg", "2i", 0.2123, 0.2429, 0.3132], ["Sb", "2i", 0.2825, 0.3174, -0.0048], ["Br", "2i", 0.1255, 0.1943, 0.6182]], "relaxed_in": "r²SCAN+rVV10", "starting_structure": "a calculated one from the Alexandria database"}, "ground_state": {"method": "r²SCAN+rVV10", "program": "dft", "energy_above_hull_meV_per_atom": 56, "magnetic_order": "none"}, "notes_on_the_results": {"notes": ["We haven't compared a gradient at Hg1 and Hg2 with measurement, so the known error doesn't cover it.", "The remaining notes are on the crystal's structure and ground state.", "In r²SCAN+rVV10, a gap as narrow as this crystal's is often half the real one, or less."]}, "run_times": {"this_property": ["r²SCAN+rVV10 single point with electric field gradients (7 atoms, 168 k-points): 44 s on 4 vCPUs (Intel Xeon)."]}}